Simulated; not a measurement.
{"material": "amorphous SiO₂/largely crystalline HfO₂ with an oxide layer of 75% V and 25% Tc", "family": "dipole layers between amorphous silica and largely crystalline hafnia", "design": {"dopant": "Tc", "codopant": "V", "share": 75}, "added_cations_1e14_per_cm2": {"Tc": 1.81, "V": 5.44}, "method": "Learned potentials made this structure. NEP89 quenched the two films, and PET-MAD relaxed them, and then, with every mass set to 25 u, melted the middle of the stack at 5000 K, held it at 3200 K for 4.5 ps, cooled it to 1400 K in 9 ps and then to 100 K, and relaxed it. r²SCAN at 500 eV (PAW, Γ point, dipole correction) then relaxed it for up to 12 steps, towards 0.12 eV/Å. Atoms tagged 0 stayed where the potentials put them, and those tagged 2 moved as one body. The undoped stacks' and crystalline oxides' values were calculated beforehand in the DFT code, with the same PAW files. A threshold shift is the vacuum step of a blank, which is the same stack with a layer of HfO₂, less this stack's. In trials with Tc alone, no chain of bonds joined the silica to the hafnia in 8 of 11 cells. The shift of such a cell is that of two separate faces with the oxide between them, and not of a bonded gate stack.", "check_against_measurements": "This method missed its check: for six elements, differences between mean shifts were 0.32 V off, where 0.25 was allowed and predicting no change gives 0.44. That supports a large change's direction, and not its size. The other quantities are unchecked. No measured shift was compared for Tc. No measured shift was compared for V.", "limits": "There is no silicon channel, gate metal or fixed charge, and the layer was put at the interface by hand. The potentials have no explicit long-range electrostatics. PET-MAD's energies favour large dipoles more than r²SCAN's do, so it probably exaggerates differences between layers. The slab's free faces can set its gap. The melt's height is fixed by an assumed volume for each oxide, which the added thickness mostly repeats.", "note": "This is one small glass. Its step scatters from glass to glass by 0.6 to 1.2 V, depending on the layer, so only the mean of many is a prediction. A state's shares are as the DFT code divides it among the atoms, and another division would give other shares.", "zero_of_the_shifts": "The blank only adds HfO₂ to HfO₂, which should shift nothing, yet its vacuum step lies 0.26 ± 0.05 V from that of the stack with no layer, for an unknown cause. So the zero of these shifts is unsure by about that much, and those from the blank were mostly more negative than the measured ones. This layer's mean shift is negative from the blank and positive from the stack with no layer, so the calculation doesn't show which way it moves a threshold.", "r2SCAN": {"vacuum_step_hafnia_less_silica_eV": -0.927, "slab_gap_eV": 1.35, "highest_filled_state_shares": {"O": 0.94, "Si": 0.0, "Hf": 0.06, "V": 0.0, "Tc": 0.0}, "lowest_empty_state_shares": {"O": 0.5, "Si": 0.0, "Hf": 0.01, "V": 0.0, "Tc": 0.48}, "threshold_shift_V": -0.302, "largest_force_left_eV_per_angstrom": 0.414, "dopants": {"Tc": {"effective_coordination_number": 3.83, "oxygen_bond_angstrom": 1.709, "share_of_its_oxygens_on_Si": 0.12, "share_of_its_oxygens_on_Hf": 0.12}, "V": {"effective_coordination_number": 3.64, "oxygen_bond_angstrom": 1.695, "share_of_its_oxygens_on_Si": 0.23, "share_of_its_oxygens_on_Hf": 0.41}}, "Si_O_Si_bridges": 45, "oxygens_on_one_Si": 6, "O_O_bonds": 0}, "structure_from_the_learned_potentials": {"cell_angstrom": [10.5, 10.5, 31.0], "elements": "O Si O O Si Si O O O O O Si O Si O Si O O Si O O O O Si Si O Si O Si O Si O O O Si Si O O Si O O O Si O Si O Si Si Si O O O Si Si O O O Si O O O O O O O Si O O O O O O O O O Hf Hf O O O O O O O O Hf O O O O O O O Hf O O O O O O Hf Hf O O O O Hf O Hf Hf O O O Hf Hf O O O O Hf O O O Hf O Hf O O O Hf Hf Hf O Hf O Hf O Hf Hf Hf Hf O O Hf O O O O O O O O O O O V O O Tc V O V O O O V O Tc O O V O V O", "tags": "100000110010011000101101101111001010101110010001001100001110001000001010212211122222122112221212211112211111122111121221112122222222221111221111111111111111111111111111111111", "positions_angstrom": [[8.369, 9.419, 9.822], [5.124, 1.172, 6.405], [5.323, 3.706, 8.743], [8.865, 1.651, 6.107], [7.66, 2.62, 6.626], [10.136, 1.412, 7.078], [8.22, 1.078, 12.725], [3.963, 0.301, 10.525], [8.237, 4.099, 6.374], [4.528, 6.225, 8.749], [0.308, 0.548, 12.51], [8.641, 9.618, 8.234], [7.549, 8.554, 5.383], [3.048, 10.321, 14.485], [3.627, 2.534, 11.731], [0.167, 6.698, 8.769], [8.772, 8.165, 7.532], [3.753, 8.69, 9.21], [2.915, 10.005, 9.604], [9.89, 0.076, 7.956], [10.106, 4.213, 10.406], [5.283, 0.918, 12.817], [0.75, 8.021, 7.972], [9.889, 7.217, 11.754], [1.161, 9.728, 12.116], [2.434, 0.303, 8.268], [7.399, 8.51, 10.774], [8.308, 7.424, 11.536], [2.516, 3.447, 11.032], [3.273, 4.498, 10.112], [5.025, 7.752, 8.793], [9.002, 6.321, 5.564], [6.002, 1.876, 10.5], [10.246, 2.674, 8.106], [9.631, 1.591, 12.138], [6.013, 2.256, 8.939], [1.635, 9.687, 10.566], [3.163, 4.462, 7.345], [10.468, 2.777, 9.708], [1.638, 4.249, 12.118], [6.762, 9.339, 12.015], [3.552, 1.296, 6.024], [1.809, 5.321, 7.043], [3.372, 1.38, 14.626], [9.44, 5.14, 6.592], [1.423, 5.681, 8.596], [2.34, 0.419, 6.658], [0.026, 4.369, 12.0], [8.935, 7.883, 5.924], [7.305, 10.165, 7.51], [0.202, 8.444, 12.452], [9.903, 3.069, 12.739], [4.047, 4.688, 8.737], [1.264, 8.144, 6.423], [5.156, 1.198, 8.042], [0.493, 4.634, 6.323], [6.211, 7.892, 9.891], [4.706, 1.41, 11.387], [9.566, 1.68, 10.509], [9.471, 5.82, 8.07], [0.996, 1.225, 6.253], [10.416, 8.448, 5.52], [10.079, 5.816, 12.544], [2.024, 6.709, 6.177], [6.22, 2.295, 5.914], [6.49, 9.203, 6.462], [7.465, 2.416, 8.23], [5.609, 8.139, 7.317], [10.493, 7.117, 10.273], [2.268, 9.375, 6.136], [1.536, 2.517, 10.102], [5.518, 10.246, 5.727], [4.336, 5.005, 25.567], [10.43, 3.37, 19.949], [6.82, 10.254, 23.8], [8.295, 3.254, 25.186], [9.426, 10.118, 18.275], [5.701, 8.666, 21.896], [10.37, 6.334, 19.664], [1.57, 3.251, 23.801], [4.338, 8.503, 25.564], [6.817, 3.255, 23.804], [9.542, 3.263, 23.599], [4.338, 1.504, 25.564], [8.222, 8.246, 21.16], [5.705, 5.005, 24.094], [4.295, 10.256, 23.607], [5.457, 10.366, 19.767], [6.513, 5.678, 16.155], [1.57, 6.751, 23.803], [1.896, 1.499, 25.614], [9.59, 1.506, 25.553], [0.147, 8.415, 22.043], [0.457, 5.001, 24.086], [8.136, 10.447, 19.948], [7.15, 8.505, 25.615], [1.895, 4.999, 25.616], [10.418, 1.421, 21.805], [0.885, 7.423, 15.138], [5.072, 1.528, 22.017], [0.946, 1.528, 19.91], [0.46, 8.5, 24.084], [4.292, 6.756, 23.608], [0.192, 10.045, 19.948], [8.264, 5.158, 21.629], [6.185, 2.369, 15.119], [4.319, 3.325, 21.39], [0.378, 5.078, 21.962], [6.689, 8.623, 19.767], [0.46, 1.5, 24.083], [7.151, 1.503, 25.614], [2.817, 0.502, 20.265], [1.232, 3.519, 15.889], [9.484, 9.953, 21.504], [1.437, 4.8, 20.182], [1.896, 8.502, 25.614], [10.289, 1.306, 18.249], [6.819, 6.754, 23.804], [1.573, 10.252, 23.798], [6.88, 1.571, 19.287], [4.197, 9.359, 15.103], [8.312, 4.455, 14.524], [9.589, 5.006, 25.56], [9.179, 3.442, 21.522], [9.59, 8.503, 25.555], [8.296, 6.752, 25.188], [4.29, 3.259, 23.609], [9.543, 6.755, 23.599], [7.148, 5.004, 25.617], [3.041, 3.25, 25.193], [8.296, 10.252, 25.184], [5.707, 1.503, 24.093], [9.546, 10.255, 23.599], [3.042, 10.25, 25.19], [5.609, 7.054, 19.837], [9.458, 6.7, 21.549], [3.204, 8.377, 21.38], [4.458, 6.815, 21.411], [3.042, 6.75, 25.193], [5.708, 8.504, 24.092], [4.2, 10.068, 21.511], [5.391, 4.93, 22.002], [3.21, 5.401, 20.777], [3.853, 1.057, 18.646], [9.366, 6.127, 16.662], [3.474, 9.645, 17.787], [7.947, 5.514, 18.865], [1.709, 10.126, 15.495], [2.363, 3.028, 20.786], [4.382, 3.904, 13.934], [5.948, 8.653, 17.564], [7.973, 7.174, 14.374], [1.846, 4.866, 18.173], [3.915, 3.483, 16.543], [4.995, 2.513, 19.543], [7.396, 1.718, 16.362], [2.49, 9.765, 13.068], [8.438, 8.099, 18.529], [0.615, 8.812, 16.018], [4.832, 9.599, 16.801], [8.807, 1.88, 15.679], [9.095, 6.472, 18.393], [5.22, 0.785, 17.083], [0.758, 8.587, 17.711], [7.658, 0.358, 17.587], [4.502, 2.765, 15.01], [7.678, 2.445, 20.802], [8.004, 5.842, 15.408], [9.511, 9.414, 15.959], [7.253, 2.801, 17.7], [6.834, 0.143, 13.172], [2.212, 2.073, 18.161], [2.231, 3.57, 17.11], [6.921, 10.228, 14.718]]}, "structure_after_r2SCAN": {"cell_angstrom": [10.5, 10.5, 31.0], "elements": "O Si O O Si Si O O O O O Si O Si O Si O O Si O O O O Si Si O Si O Si O Si O O O Si Si O O Si O O O Si O Si O Si Si Si O O O Si Si O O O Si O O O O O O O Si O O O O O O O O O Hf Hf O O O O O O O O Hf O O O O O O O Hf O O O O O O Hf Hf O O O O Hf O Hf Hf O O O Hf Hf O O O O Hf O O O Hf O Hf O O O Hf Hf Hf O Hf O Hf O Hf Hf Hf Hf O O Hf O O O O O O O O O O O V O O Tc V O V O O O V O Tc O O V O V O", "tags": "100000110010011000101101101111001010101110010001001100001110001000001010212211122222122112221212211112211111122111121221112122222222221111221111111111111111111111111111111111", "positions_angstrom": [[8.384, 9.396, 9.82], [5.124, 1.172, 6.405], [5.323, 3.706, 8.743], [8.865, 1.651, 6.107], [7.66, 2.62, 6.626], [10.136, 1.412, 7.078], [8.24, 1.037, 12.82], [3.897, 0.338, 10.572], [8.237, 4.099, 6.374], [4.528, 6.225, 8.749], [0.312, 0.515, 12.488], [8.641, 9.618, 8.234], [7.549, 8.554, 5.383], [2.598, 9.943, 14.689], [3.622, 2.607, 11.755], [0.167, 6.698, 8.769], [8.772, 8.165, 7.532], [3.753, 8.69, 9.21], [2.904, 10.0, 9.619], [9.89, 0.076, 7.956], [10.057, 4.184, 10.402], [5.247, 1.011, 12.863], [0.75, 8.021, 7.972], [9.789, 7.176, 11.742], [1.086, 9.648, 12.108], [2.434, 0.303, 8.268], [7.368, 8.522, 10.753], [8.21, 7.424, 11.575], [2.486, 3.47, 11.033], [3.244, 4.499, 10.091], [5.025, 7.752, 8.793], [9.002, 6.321, 5.564], [5.971, 1.873, 10.501], [10.246, 2.674, 8.106], [9.614, 1.552, 12.156], [6.013, 2.256, 8.939], [1.632, 9.626, 10.581], [3.163, 4.462, 7.345], [10.44, 2.748, 9.72], [1.594, 4.295, 12.09], [6.66, 9.432, 11.879], [3.552, 1.296, 6.024], [1.809, 5.321, 7.043], [2.914, 0.994, 14.851], [9.44, 5.14, 6.592], [1.423, 5.681, 8.596], [2.34, 0.419, 6.658], [-0.022, 4.35, 11.992], [8.935, 7.883, 5.924], [7.305, 10.165, 7.51], [0.064, 8.419, 12.425], [9.911, 3.034, 12.742], [4.047, 4.688, 8.737], [1.264, 8.144, 6.423], [5.156, 1.198, 8.042], [0.493, 4.634, 6.323], [6.219, 7.864, 9.862], [4.672, 1.452, 11.414], [9.534, 1.654, 10.521], [9.471, 5.82, 8.07], [0.996, 1.225, 6.253], [10.416, 8.448, 5.52], [9.979, 5.781, 12.536], [2.024, 6.709, 6.177], [6.22, 2.295, 5.914], [6.49, 9.203, 6.462], [7.465, 2.416, 8.23], [5.609, 8.139, 7.317], [10.409, 7.08, 10.268], [2.268, 9.375, 6.136], [1.509, 2.51, 10.129], [5.518, 10.246, 5.727], [3.151, 4.144, 25.941], [9.295, 2.51, 20.343], [5.635, 9.393, 24.174], [7.11, 2.394, 25.56], [8.412, 9.431, 18.551], [4.566, 7.783, 22.288], [9.304, 5.534, 20.04], [0.385, 2.39, 24.175], [3.153, 7.642, 25.938], [5.632, 2.394, 24.178], [8.357, 2.402, 23.973], [3.153, 0.643, 25.938], [7.099, 7.397, 21.422], [4.52, 4.144, 24.468], [3.11, 9.395, 23.981], [4.357, 9.492, 20.188], [5.92, 5.121, 15.972], [0.385, 5.89, 24.177], [0.711, 0.638, 25.988], [8.405, 0.645, 25.927], [-1.044, 7.588, 22.401], [-0.728, 4.141, 24.46], [7.02, 9.611, 20.136], [5.965, 7.644, 25.989], [0.71, 4.138, 25.99], [9.31, 0.556, 22.188], [-0.048, 7.173, 15.297], [3.914, 0.665, 22.404], [-0.123, 0.703, 20.34], [-0.725, 7.639, 24.458], [3.106, 5.896, 23.982], [-0.952, 9.24, 20.296], [7.12, 4.301, 21.871], [5.472, 2.048, 15.757], [3.167, 2.475, 21.794], [-0.786, 4.23, 22.331], [5.599, 7.777, 20.066], [-0.725, 0.64, 24.457], [5.966, 0.642, 25.988], [1.699, -0.374, 20.642], [0.404, 2.639, 16.17], [8.331, 9.116, 21.831], [0.286, 3.967, 20.543], [0.711, 7.641, 25.988], [9.436, 0.527, 18.585], [5.634, 5.893, 24.178], [0.388, 9.391, 24.172], [5.765, 0.775, 19.712], [3.702, 8.985, 15.399], [7.922, 4.229, 14.314], [8.404, 4.146, 25.934], [8.039, 2.59, 21.905], [8.405, 7.642, 25.929], [7.111, 5.892, 25.562], [3.105, 2.399, 23.983], [8.358, 5.894, 23.973], [5.963, 4.143, 25.991], [1.856, 2.389, 25.567], [7.111, 9.392, 25.558], [4.522, 0.643, 24.466], [8.361, 9.394, 23.973], [1.857, 9.389, 25.564], [4.427, 6.28, 20.128], [8.316, 5.841, 21.899], [2.068, 7.513, 21.762], [3.33, 5.965, 21.756], [1.857, 5.889, 25.567], [4.523, 7.644, 24.466], [3.084, 9.182, 21.908], [4.241, 4.083, 22.367], [2.052, 4.565, 21.14], [2.782, 0.187, 19.079], [8.636, 5.425, 16.912], [2.626, 8.872, 17.962], [6.906, 4.946, 18.992], [1.154, 9.703, 15.544], [1.23, 2.185, 21.156], [3.706, 3.613, 14.435], [5.207, 8.053, 17.92], [7.577, 6.914, 14.725], [0.678, 4.002, 18.536], [3.0, 2.966, 16.972], [3.873, 1.66, 19.982], [6.686, 1.705, 17.059], [2.32, 9.508, 13.164], [7.62, 7.409, 18.729], [-0.126, 8.59, 16.166], [4.089, 9.032, 17.159], [8.062, 2.365, 16.622], [8.19, 5.771, 18.631], [4.353, 0.161, 17.675], [-0.095, 8.241, 17.841], [6.884, 0.06, 17.768], [3.797, 2.441, 15.476], [6.579, 1.449, 21.316], [7.497, 5.39, 15.45], [8.833, 9.294, 16.044], [6.171, 2.381, 18.546], [6.763, 0.146, 13.132], [1.297, 1.285, 18.453], [1.292, 2.804, 17.465], [6.727, 10.059, 14.592]]}, "run_times": ["melt and quench of 2 cells with the learned potential PET-MAD, 64 runs (174 atoms): 2,580 to 5,944 s each on 4 vCPUs (AMD EPYC, Intel Xeon).", "r²SCAN relaxation, 127 runs (174 atoms): 127 to 1,290 s each on 16 vCPUs (AMD EPYC, Intel Xeon).", "HSE06 single point, 4 runs (174 atoms): 1,443 to 2,003 s each on 16 vCPUs (Intel Xeon)."]}